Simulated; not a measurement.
{"formula": "RbNaNpBr6", "space_group": "P-31c", "property": "magnetic ground state among collinear orders", "method": {"name": "r²SCAN+rVV10", "program": "dft", "known_error": "On compounds of Ce, Yb and the actinides in our tests, it told rightly whether a magnet has a net moment or is an antiferromagnet in 29 of 41, and gave moments to 30 of 43 that have no magnetic order."}, "notes": ["The moments are spins alone, and a site's is that within a sphere whose radius is about 0.4 of its atom's shortest bond.", "The values with spin–orbit coupling rest on a further run, with no atom moved and the spins started along c. All the others leave it out. A small change in an actinide's spin doesn't show that the coupling matters little.", "A partly filled 5f shell has several states in r²SCAN, and a calculation can end in one that is up to 0.1 eV per atom above the lowest, with another gap and another ranking of the magnetic orders.", "The moments on neptunium are the spins alone, without the orbital moment, which opposes the spin and is usually as large or larger. The real moments on neptunium, and their order, may be quite different, or they may vanish.", "r²SCAN puts the filled 5f levels of neptunium too high and the empty ones too low, so the real gap may be much wider than r²SCAN's, as it was by 1.5 to 2 eV in our tests of three dioxides.", "With spin–orbit coupling a gap in r²SCAN+rVV10 is usually too narrow, so it needn't be nearer the real one than the gap without."], "caution": "Some of these results are doubtful; see the notes after them.", "structure": {"cell": {"a": 7.434, "c": 14.085}, "sites": [["Rb", "2b", 0, 0, 0], ["Na", "2c", "1/3", "2/3", 0.25], ["Np", "2d", "2/3", "1/3", 0.25], ["Br", "12i", 0.0168, 0.3803, 0.6353]], "relaxed_in": "r²SCAN+rVV10", "starting_structure": "a calculated one from the Alexandria database"}, "values": {"magnetic_order": "ferromagnetic", "kind_of_order_is_decided_in_this_method": false, "net_moment_μB_per_formula_unit": 3.0, "magnetisation_T": 0.1, "site_moments_μB": {"Np": 2.97}, "with_spin_orbit": {"sizes_of_spin_moments_μB": {"Np": 2.82}, "net_spin_moment_μB_per_formula_unit": 2.88}, "without_it_on_the_same_k_points": {"sizes_of_spin_moments_μB": {"Np": 2.97}, "net_spin_moment_μB_per_formula_unit": 3.0}}, "ground_state": {"method": "r²SCAN+rVV10", "program": "dft", "energy_above_hull_meV_per_atom": 24}, "notes_on_the_results": {"notes": ["The magnetic order is undecided, since the lowest states are too close to rank with confidence. One of them has opposed spins and no net moment, and the values are for another. The spins lie 7.4 Å or more apart and hardly couple, so they would be paramagnetic at all but the lowest temperatures.", "This is the lowest state found from seven collinear starts. With the full k-points, and relaxed only where that promised a gain, the best other state, in which the share of Np–Np pairs that are opposed is none at 7.43 Å and all at 8.25 Å, lies within 0.1 meV per Np of it. The gap depends on the order: in r²SCAN+rVV10 and on the same k-points, another state, with opposed spins and no net moment, has a gap that is 0.09 eV wider."]}}